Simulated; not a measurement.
{"formula": "La2Mg4PtCu", "space_group": "Amm2", "property": "relaxed structure and formation energy", "method": {"name": "r²SCAN", "program": "dft", "known_error": "On alloys and other crystals with few anions or none in our tests, it missed measured formation enthalpies by 0.05 eV per atom and volumes by 1.5% on average."}, "notes": ["A learned potential took the relaxation's first steps, and DFT finished it. No distortion of lower symmetry was looked for, except any that an order of spins or orbitals brings, so the crystal may be unstable against one.", "The values with spin–orbit coupling rest on a further run, with no atom moved. All the others leave it out.", "The hull is built from a list of measured and predicted phases of these elements, in the same method. Most of those were relaxed by a learned potential and then loosely by DFT, which in a few left the potential's cell as it was.", "In our tests the cohesive energies of 22 transition metals missed by 0.4 eV per atom on average, and a compound carries its elements' errors in proportion.", "The states at the Fermi level are averaged over about 0.1 eV.", "A label such as La1 counts that element's sites, in the structure's order.", "The formation energy is relative to double hcp La, hcp Mg, fcc Pt and fcc Cu.", "Our list of phases has no other structure of this formula, so none was compared."], "structure": {"cell": {"a": 8.235, "b": 4.395, "c": 10.369}, "sites": [["La", "2a", 0, 0, 0], ["La", "2b", 0.5, 0, 0.114], ["Mg", "4c", 0.1938, 0, 0.7145], ["Mg", "4c", 0.3046, 0, 0.4037], ["Pt", "2a", 0, 0, 0.2836], ["Cu", "2b", 0.5, 0, 0.8275]], "relaxed_in": "r²SCAN", "before_relaxation": {"source": "a calculated one from the Open Quantum Materials Database", "space_group": "Amm2", "cell": {"a": 8.267, "b": 4.355, "c": 10.391}, "sites": [["La", "2a", 0, 0, 0], ["La", "2b", 0.5, 0, 0.1192], ["Mg", "4c", 0.1946, 0, 0.7139], ["Mg", "4c", 0.3043, 0, 0.4085], ["Pt", "2a", 0, 0, 0.287], ["Cu", "2b", 0.5, 0, 0.8318]]}}, "values": {"formation_energy_eV_per_atom": -0.462, "energy_above_hull_meV_per_atom": 0, "cohesive_energy_eV_per_atom": 3.5, "band_gap_eV": 0.0, "states_at_fermi_level_per_eV_per_atom": 0.5, "unenhanced_sommerfeld_coefficient_mJ_per_K2_per_mol_of_atoms": 1.17, "density_g_per_cm3": 5.61, "volume_Å3_per_atom": 23.45, "magnetic_order": "none", "formation_energy_with_spin_orbit_eV_per_atom": -0.455, "band_gap_with_spin_orbit_eV": 0.0, "states_at_fermi_level_with_spin_orbit_per_eV_per_atom": 0.5, "dimensions_of_bonding": 3, "is_polar": true, "nearest_neighbours_Å": {"Mg–Cu": 2.78, "Mg–Pt": 2.8, "La–Pt": 2.94, "La–Cu": 2.97}, "neighbours": {"La1": "3 Pt (1 at 2.94 and 2 at 3.14 Å) and 10 Mg (2 at 3.36, 4 at 3.48 and 4 at 3.51 Å)", "La2": "3 Cu (1 at 2.97 and 2 at 3.12 Å) and 10 Mg (2 at 3.41, 4 at 3.49 and 4 at 3.50 Å)", "Mg1": "1 Cu at 2.78 Å, 2 Pt at 2.81 Å, 4 Mg (2 at 3.08, 1 at 3.19 and 1 at 3.35 Å) and 5 La (1 at 3.36, 2 at 3.50 and 2 at 3.51 Å)", "Mg2": "1 Pt at 2.80 Å, 2 Cu at 2.84 Å, 4 Mg (2 at 3.08, 1 at 3.22 and 1 at 3.35 Å) and 5 La (1 at 3.41, 2 at 3.48 and 2 at 3.49 Å)", "Pt": "6 Mg (2 at 2.80 and 4 at 2.81 Å) and 3 La (1 at 2.94 and 2 at 3.14 Å)", "Cu": "6 Mg (2 at 2.78 and 4 at 2.84 Å) and 3 La (1 at 2.97 and 2 at 3.12 Å)"}, "lowest_mixture_of_other_formulas": [{"formula": "LaMg2Cu", "space_group": "Cmcm", "share_of_atoms": 0.5, "formation_energy_eV_per_atom": -0.171, "structure_is_from": "OQMD"}, {"formula": "LaMg2Pt", "space_group": "Cmcm", "share_of_atoms": 0.5, "formation_energy_eV_per_atom": -0.753, "structure_is_by_analogy": true}], "energy_above_that_mixture_meV_per_atom": -1}, "notes_on_the_results": {"notes": ["The relaxed crystal is itself among the listed phases, one from OQMD.", "No lower state came from starting with parallel or opposed spins."]}, "run_times": {"relaxation_and_ground_state": ["The learned potential PET-MAD, first guess at the structure, which DFT may not use (8 atoms): 12 s on 4 vCPUs (AMD EPYC).", "r²SCAN single point, 8 runs (8 atoms): from 16 s (240 k-points, light settings) to 2.7 min (240 k-points, spin-polarised, light settings) on 4 vCPUs (AMD EPYC), summing to 6.9 min.", "r²SCAN single point, 4 runs (16 atoms, spin-polarised, light settings): from 43 s (120 k-points) to 1.9 min (128 k-points) on 16 vCPUs, summing to 5.4 min.", "r²SCAN relaxation (8 atoms, 240 k-points, 6 steps): 69 s on 16 vCPUs (Intel Xeon).", "r²SCAN single point with band energies (8 atoms, 240 k-points, bands at 222 k-points): 30 s on 16 vCPUs (AMD EPYC).", "r²SCAN single point with density of states (8 atoms, 108 k-points, 864-point k-mesh for the density of states): 57 s on 4 vCPUs (AMD EPYC).", "r²SCAN+SOC single point with density of states (8 atoms, 108 k-points, 864-point k-mesh for the density of states): 76 s on 16 vCPUs (AMD EPYC).", "Together these used 2.8 vCPU-hours."]}}